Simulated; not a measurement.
{"formula": "Zr4NiZn", "space_group": "I422", "property": "electric field gradients and quadrupole couplings", "method": {"name": "r²SCAN", "program": "our DFT code", "known_error": "In our tests on 74 crystals, 83 quadrupole couplings of various elements lay typically 10% from the measured ones, and within 25% four times in five, though small ones can be far off."}, "notes": ["The gradients are for atoms at rest. Vzz is the tensor's principal value of largest size. A coupling is the size of eQVzz/h, for the isotope's tabulated quadrupole moment Q (Stone, IAEA, INDC(NDS)-0833, 2021).", "The gradient at Ni is less sure than the known error says. In our repeats of gradients over 0.3 × 10²¹ V/m² that passed our other checks, our DFT code's and VASP's sizes differed by over a quarter at 17 of 48 sites of Ni and 12 of 44 of Ir, against 4% of all others."], "caution": "Some of these results are doubtful; see the notes after them.", "values": {"sites": {"Zr": {"Vzz_1e21_V_per_m2": -8.4, "asymmetry": 0.04, "isotope": "91Zr", "quadrupole_coupling_size_MHz": 35.7, "highest_NQR_line_MHz": 10.7}, "Ni": {"Vzz_1e21_V_per_m2": 0.33, "asymmetry": 0.0, "isotope": "61Ni", "quadrupole_coupling_size_MHz": 1.3, "highest_NQR_line_MHz": 0.651}, "Zn": {"Vzz_1e21_V_per_m2": 2.41, "asymmetry": 0.0, "Vzz_axis": "along c (towards a neighbouring Ni)", "isotope": "67Zn", "quadrupole_coupling_size_MHz": 7.11, "highest_NQR_line_MHz": 2.13}}}, "structure": {"cell": {"a": 6.709, "c": 5.097}, "sites": [["Zr", "8j", 0.3414, 0.8414, 0.25], ["Ni", "2a", 0, 0, 0], ["Zn", "2b", 0, 0, 0.5]], "relaxed_in": "r²SCAN", "starting_structure": "a calculated one from the Alexandria database"}, "ground_state": {"method": "r²SCAN", "program": "our DFT code", "energy_above_hull_meV_per_atom": 41, "magnetic_order": "none"}, "notes_on_the_results": {"notes": ["At Zr and Ni, a coarser mesh of k-points may change the gradient by up to a quarter, or by 0.04 × 10²¹ V/m² where it is small."]}, "run_times": {"this_property": ["Our DFT code, r²SCAN single point with electric field gradients (6 atoms, 16×16×16 k-mesh): 24 s on 16 vCPUs (AMD EPYC).", "Our DFT code, r²SCAN single point with electric field gradients (6 atoms, 13×13×13 k-mesh): 50 s on 4 vCPUs (AMD EPYC).", "Together these used 9.7 vCPU-minutes."]}}